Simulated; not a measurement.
{"formula": "LiCeO2", "space_group": "P2_1/c", "property": "effective masses", "method": {"name": "r²SCAN+U without spin–orbit coupling or phonons, as the bare bands' conductivity masses, averaged over each edge's carriers at 300 K", "program": "The DFT code and BoltzTraP2 26.3.1"}, "notes": ["A carrier's mass is the harmonic mean over directions.", "The distance to the next band is the least at one k-point, among the states within 0.1 eV of the edge.", "A density-of-states mass is that of one band with both spins which would hold as many carriers.", "The moments are held in their order, which a real crystal may have lost at 300 K. Another order, even of nearly the same energy, can halve or double a heavy mass.", "Values are capped at 50 mₑ. A heavier mass is only rough, and the interpolation's noise can make it far too light.", "These masses can depend strongly on the U, and with the same U two codes differed by a quarter in one of our tests. Real carriers in such a crystal may hop as small polarons, which are left out.", "Coordinates of k are in the reciprocal axes of the conventional cell.", "The remaining notes are on the crystal's structure and ground state.", "In our tests on UO₂, CeO₂ and CeF₃, the gap in r²SCAN+U was about 1 to 3 eV too narrow (against the measured gaps in Chen and Kaltsoyannis, J. Phys. Chem. C 126, 11426, 2022; Lukens et al., Chemical Science, 2023; and Itoh et al., Journal of Luminescence, 2009).", "r²SCAN+U can choose the wrong magnetic order, or give one to a crystal that really has none."], "caution": "Some of these results are doubtful; see the notes after them.", "values": {"electron_mass_mₑ": 3.1, "electron_masses_by_direction_mₑ": {"at 14° from the normal to the bc plane": 1.5, "at 14° from c": 4.5, "along b": 10}, "electron_density_of_states_mass_mₑ": 2.5, "effective_density_of_conduction_states_at_300_K_per_cm3": 9.8e+19, "conduction_bottom_at": "zone-boundary point k = (0.5, 0, 0)", "distance_to_the_next_conduction_band_of_its_spin_eV": 0.0, "distance_to_the_conduction_bottom_of_the_other_spin_eV": 0.3, "hole_mass_mₑ": 42, "hole_masses_by_direction_mₑ": {"along [101]": 19, "along b": "over 50", "at 2° from [10−1]": "over 50"}, "hole_density_of_states_mass_mₑ": 25, "effective_density_of_valence_states_at_300_K_per_cm3": 3.2e+21, "valence_top_at": "near k = (0.13, 0, 0.31)", "distance_to_the_next_valence_band_of_its_spin_eV": 0.0, "distance_to_the_valence_top_of_the_other_spin_eV": 2.73}, "structure": {"cell": {"a": 5.815, "b": 6.126, "c": 5.837, "beta": 102.11}, "sites": [["Li", "4e", 0.1671, 0.1404, 0.1897], ["Ce", "4e", 0.2969, 0.5714, 0.1942], ["O", "4e", 0.0725, 0.6316, 0.7996], ["O", "4e", 0.4095, 0.2409, 0.9853]], "relaxed_in": "r²SCAN+U (U = 1 eV on Ce)", "starting_structure": "a calculated one from the Materials Project"}, "ground_state": {"method": "r²SCAN+U", "program": "dft", "energy_above_hull_meV_per_atom": 12, "magnetic_order": "ferromagnetic", "kind_of_order_is_decided_in_this_method": false}, "notes_on_the_results": {"notes": ["Holes, whose edge lies at a point near k = (0.13, 0, 0.31): 19.4 mₑ along [101], 96 along b and 100 at 2° from [10−1], with a harmonic mean of 41.9. Their density-of-states mass, that of one band with both spins which would hold as many carriers as all their valleys do, is 25.3 mₑ. At the edge's own wavevector, the next band of its spin lies 0.02 eV lower. Among the states within 0.1 eV of the edge, that vertical distance falls to zero. The other spin's edge lies about 2.73 eV lower.", "HSE06 puts the valence top at Γ, so the holes' masses may differ from these.", "The gap of these bands, 1.39 eV, is well under HSE06's, 2.88, so their edges may be other states than the real ones, or have other shapes.", "The conduction band may be cerium's 4f, which r²SCAN misplaces.", "The remaining notes are on the crystal's structure and ground state.", "The magnetic order is undecided, since the lowest states are too close to rank with confidence.", "The gap depends on the order: in r²SCAN+U and on the same k-points, another state, with opposed spins and no net moment, has a gap that is 0.12 eV wider."], "on_the_method": {"known_error": "We have no test on magnets or on bands as narrow as its electrons' and holes', whose masses depend strongly on the functional and the U, and whose real carriers often hop as small polarons."}}, "run_times": {"this_property": ["r²SCAN+U single point with band energies, 6 runs (16 atoms, 200 k-points, spin-polarised): from 53 s (bands at 1 k-point) to 71 s (bands at 320 k-points) on 16 vCPUs (AMD EPYC), summing to 6.4 min.", "BoltzTraP2, band interpolation and Boltzmann transport (16 atoms, 11 bands, 556 irreducible k-points): 9 s on 4 vCPUs (Intel Xeon).", "Together these used 1.7 vCPU-hours."]}}